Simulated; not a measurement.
{"formula": "Ca3Ni8Cu", "space_group": "R-3m", "property": "Bader charges", "method": {"name": "r²SCAN, with Bader's analysis of the density", "program": "our DFT code", "known_error": "In our tests on over 100 crystals, our DFT code's and VASP's mean charges of an element differed by 0.01 e in the median, and by about 0.3 e at most, in perchlorates, where our DFT code's match a calculation with all the electrons."}, "notes": ["Sites are numbered by element in the order of the structure's list, and are given only where an element's atoms differ by 0.05 e or more.", "A Bader charge is not an oxidation state: in a salt it's usually smaller, and in an alloy it also counts how the atoms share the space.", "Our own script averages the atoms' charges, and gives any maximum of the density on a bond between two like atoms of a non-metal or metalloid to those atoms.", "Electrons between the atoms, as in an electride, count as an atom's unless the density has a maximum there.", "The remaining notes are on the crystal's structure and ground state.", "r²SCAN can give a metal moments that are too large, or that the real one lacks, and can choose the wrong order."], "caution": "The crystal's structure or ground state is in some doubt; see the notes after the results.", "values": {"mean_charges_e": {"Ca": 1.29, "Ni": -0.42, "Cu": -0.52}, "charges_of_unlike_sites_e": {"Ca1": 1.35, "Ca2": 1.27, "Ni1": -0.25, "Ni2": -0.48}, "mean_basin_volumes_Å3": {"Ca": 12.5, "Ni": 14.8, "Cu": 16.3}}, "structure": {"cell": {"a": 4.971, "c": 24.142}, "sites": [["Ca", "3a", 0, 0, 0], ["Ca", "6c", 0, 0, 0.1386], ["Ni", "6c", 0, 0, 0.3323], ["Ni", "18h", 0.1672, 0.8328, 0.2537], ["Cu", "3b", 0, 0, 0.5]], "relaxed_in": "r²SCAN", "starting_structure": "a calculated one from the Open Quantum Materials Database"}, "ground_state": {"method": "r²SCAN", "program": "our DFT code", "energy_above_hull_meV_per_atom": 3, "magnetic_order": "ferromagnetic", "kind_of_order_is_decided_in_this_method": false}, "notes_on_the_results": {"notes": ["The remaining notes are on the crystal's structure and ground state.", "The magnetic order is undecided, since the lowest states are too close to rank with confidence."]}, "run_times": {"this_property": ["Our DFT code, r²SCAN single point with Bader charges (12 atoms, 512 k-points, spin-polarised): 45 s on 16 vCPUs (AMD EPYC)."]}}